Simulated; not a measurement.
{"formula": "NiTiO3", "space_group": "R-3", "property": "the electronic and static permittivities, Born charges and optical vibrations at Γ", "method": {"name": "the dielectric response, starting from the crystal as relaxed in LDA", "program": "our DFT code", "run_in": "LDA", "as_run": ["Our DFT code calculated the response to a field and the vibrations at Γ by perturbation theory in LDA, for the relaxed crystal, in its magnetic order. The k-mesh may be coarse for the vibrations. It wasn't refined further, since a small error in their forces would change the static permittivity by under 4%."], "by_quantity": ["birefringence: LDA, of the electrons alone, at long wavelengths; in size", "refractive index: LDA, of the electrons alone, at long wavelengths"], "in_general": "Perturbation theory gives the electronic permittivity and, except in most magnets, the Born charges. Where it can't take the ground state's functional, another stands in. Harmonic vibrations give the ions' part. Against measurements, r²SCAN's electronic permittivity was typically 5% off (HSE06's 2%), at worst 31% high or 66% low, and the top frequency 3%. Across 120 crystals, r²SCAN's static permittivity was typically 4% off below 20, and 21% above. Our DFT code gives the electrons' response and force constants. A repeat uses VASP. Our own scripts take slopes where runs give only forces or Berry phases, impose symmetry and sum rules, find the modes, and apply Gonze and Lee's formulas.", "caveats": ["In our tests r²SCAN's ε∞ was 7% above measurement in GaAs, but 29% in Cu₂O, whose band edge has d states."]}, "caution": "Some of these results are doubtful; see the notes after them.", "structure": {"cell": {"a": 4.947, "c": 13.335}, "sites": [["Ni", "6c", 0, 0, 0.1521], ["Ti", "6c", 0, 0, 0.3551], ["O", "18f", 0.0074, 0.6954, 0.2514]], "relaxed_in": "LDA", "starting_structure": "a measured one from the Crystallography Open Database"}, "values": {"electronic_permittivity": 13.18, "static_permittivity": 29.3, "refractive_index": 3.63, "birefringence": 0.296, "lowest_optical_vibration_at_Γ_in_cm⁻¹": 210, "highest_vibration_at_Γ_without_the_longitudinal_shift_in_cm⁻¹": 659, "highest_vibration_at_Γ_with_the_longitudinal_shift_in_cm⁻¹": 660}, "notes_on_the_results": {"notes": ["Our DFT code calculated the response to a field and the vibrations at Γ by perturbation theory in LDA, for the relaxed crystal, in its magnetic order. The k-mesh may be coarse for the vibrations. It wasn't refined further, since a small error in their forces would change the static permittivity by under 4%.", "Electronic permittivity ε∞, with the ions held: 12.45 in the plane of a and b and 14.63 along c, with a mean of 13.18. Well below the gap and above the vibrations, the mean gives a refractive index of 3.630, and the birefringence is 0.296, with the higher index for a field along c. In LDA, whose gaps are usually too narrow, the least direct gap is only 0.84 eV, so the index and the figures that follow from it may be too large. In our tests r²SCAN's ε∞ was 7% above measurement in GaAs, but 29% in Cu₂O, whose band edge has d states.", "Born charges in e, as means over directions: Ni +1.94, Ti +5.84 (principal values +5.07, +6.22 and +6.22), O −2.59 (principal values −3.88, −2.55 and −1.35).", "Static permittivity, with the ions free and the cell held: 30.7 in the plane of a and b and 26.6 along c, with a mean of 29.3. Of the 16.2 that the ions add to the mean, 5.56 comes from the vibration at 327 cm⁻¹ (kinetic energy 78% O and 19% Ni), 2.50 from that at 241 cm⁻¹ (52% Ti and 38% Ni) and 2.09 from that at 541 cm⁻¹ (88% O and 11% Ti). The polar vibrations' mean frequency, weighted by what each adds and taken over inverse squares, is 332 cm⁻¹.", "Optical vibrations at Γ, without the longitudinal shift, run from 210 to 659 cm⁻¹, and number 27. The lowest one's kinetic energy is 62% Ni and 36% Ti, and the highest one's 99% O. With the field that a long polar wave brings, the highest frequency in any direction is 660 cm⁻¹, and that vibration's kinetic energy is 90% O."], "on_the_method": {"caveats": ["In LDA, whose gaps are usually too narrow, the least direct gap is only 0.84 eV, so the index and the figures that follow from it may be too large."]}}, "run_times": {"this_calculation": ["Our DFT code, LDA DFPT Γ-point phonons, permittivity and Born charges with their ground state (20 atoms, 196 k-points, 256-point k-mesh for the field's response in a reduced basis, spin-polarised): 61 min on 16 vCPUs (AMD EPYC)."]}}